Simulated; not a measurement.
{"formula": "Ba2I3Br", "space_group": "C2/m", "property": "band gap", "method": {"name": "HSE06, without phonons or spin–orbit coupling, but for the values that name the coupling", "program": "dft"}, "notes": ["The change that spin–orbit coupling makes to the gap is from HSE06 made self-consistent with it.", "Coordinates of k are in the reciprocal axes of the conventional cell."], "structure": {"cell": {"a": 19.094, "b": 5.235, "c": 12.209, "beta": 113.02}, "sites": [["Ba", "4i", 0.1109, 0, 0.4151], ["Ba", "4i", 0.3598, 0, 0.166], ["I", "4i", 0.162, 0, 0.0283], ["I", "4i", 0.2885, 0, 0.3958], ["I", "4i", 0.4466, 0, 0.7836], ["Br", "4i", 0.0722, 0, 0.6578]], "relaxed_in": "r²SCAN+rVV10", "starting_structure": "a calculated one from the Alexandria database"}, "values": {"band_gap_eV": 4.81, "gap_type": "indirect", "valence_top_at": "zone-boundary point k = (0, 0, 0.5)", "conduction_bottom_at": "zone-boundary point k = (1, 0, 0)", "least_direct_gap_eV": 4.92, "least_direct_gap_at": "Γ", "band_gap_with_spin_orbit_eV": 4.56, "least_direct_gap_with_spin_orbit_eV": 4.65}, "ground_state": {"method": "r²SCAN+rVV10", "program": "dft", "energy_above_hull_meV_per_atom": 78, "band_gap_eV": 4.19, "band_gap_with_spin_orbit_eV": 3.96, "magnetic_order": "none"}, "notes_on_the_results": {"on_the_method": {"known_error": "In our tests on ten ionic halides to which it gave 4 to 6 eV, HSE06 was 1.1 to 2.6 eV narrower than the measured band gap."}}, "run_times": {"this_property": ["HSE06 single point with band energies, 2 runs (12 atoms): 11 s (10 k-points, bands at 1 k-point) and 32 s (15 k-points, bands at 6 k-points) on 16 vCPUs (AMD EPYC).", "HSE06+SOC single point with band energies (12 atoms, 10 k-points, bands at 1 k-point): 86 s on 32 vCPUs (Intel Xeon).", "Together these used 57 vCPU-minutes."]}}